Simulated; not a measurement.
{"formula": "CaTiSiO5", "space_group": "C2/c", "property": "Raman spectrum", "method": {"name": "harmonic modes at Γ, from force constants, Born charges and Raman tensors by perturbation theory in r²SCAN, with Placzek's formula for a powder's areas at 532 nm and 300 K, off resonance", "program": "The DFT code, with our own scripts for the modes, their symmetries and their areas", "known_error": "In our tests on 40 insulators, half of 110 measured Raman lines were met within 1.4%, and nine in ten within 7%; the line of largest area was the one that is measured strongest in 8 of 10 crystals (whose spectra we took from memory), and no efficiency was set against a measured one."}, "notes": ["Strongest means of largest area. Widths aren't calculated, and a narrow line may stand taller.", "Only a few kinds of bond are examined in naming a mode's motion, so it may also stretch others.", "The remaining notes are on the crystal's structure and ground state.", "A measured crystal that otherwise matches it is reported with a distortion to a lower symmetry, which the calculated one lacks.", "In a wide-gap oxide of Ti, V, Nb, Ta, Mo or W, the gap in r²SCAN is typically 0 to 15% below the measured edge of absorption, by our tests."], "caution": "Some of these results are doubtful; see the notes after them.", "values": {"lines_allowed_by_symmetry": 21, "strongest_line_cm-1": 425, "strongest_line_percent_of_area": 14, "strongest_line_efficiency_1e-9_per_cm_per_sr": 72, "total_efficiency_1e-9_per_cm_per_sr": 500, "lines": [{"frequency_cm-1": 81, "symmetry": "Bg", "area_percent_of_strongest": 15, "kinetic_energy_and_motion": "Ca 73%, O 25%"}, {"frequency_cm-1": 145, "symmetry": "Bg", "area_percent_of_strongest": 14, "kinetic_energy_and_motion": "O 63%, Ca 20%, Si 17%"}, {"frequency_cm-1": 177, "symmetry": "Ag", "area_percent_of_strongest": 37, "kinetic_energy_and_motion": "O 57%, Ca 29%"}, {"frequency_cm-1": 199, "symmetry": "Bg", "area_percent_of_strongest": 12, "kinetic_energy_and_motion": "O 83%; turns SiO₄ groups"}, {"frequency_cm-1": 226, "symmetry": "Bg", "area_percent_of_strongest": 7, "kinetic_energy_and_motion": "Ca 84%"}, {"frequency_cm-1": 291, "symmetry": "Ag", "area_percent_of_strongest": 22, "kinetic_energy_and_motion": "Ca 65%, O 33%"}, {"frequency_cm-1": 303, "symmetry": "Bg", "area_percent_of_strongest": 29, "kinetic_energy_and_motion": "O 83%, Si 17%; turns SiO₄ groups"}, {"frequency_cm-1": 318, "symmetry": "Ag", "area_percent_of_strongest": 56, "kinetic_energy_and_motion": "O 84%, Si 16%"}, {"frequency_cm-1": 336, "symmetry": "Bg", "area_percent_of_strongest": 25, "kinetic_energy_and_motion": "O 69%, Si 24%; shifts SiO₄ groups"}, {"frequency_cm-1": 356, "symmetry": "Bg", "area_percent_of_strongest": 26, "kinetic_energy_and_motion": "O 89%"}, {"frequency_cm-1": 378, "symmetry": "Ag", "area_percent_of_strongest": 53, "kinetic_energy_and_motion": "O 99%; bends SiO₄ groups"}, {"frequency_cm-1": 425, "symmetry": "Ag", "area_percent_of_strongest": 100, "kinetic_energy_and_motion": "O 96%"}, {"frequency_cm-1": 489, "symmetry": "Ag", "area_percent_of_strongest": 52, "kinetic_energy_and_motion": "O 95%"}, {"frequency_cm-1": 536, "symmetry": "Bg", "area_percent_of_strongest": 18, "kinetic_energy_and_motion": "O 82%, Si 18%; bends SiO₄ groups"}, {"frequency_cm-1": 559, "symmetry": "Bg", "area_percent_of_strongest": "<1", "kinetic_energy_and_motion": "O 73%, Si 24%; bends SiO₄ groups"}, {"frequency_cm-1": 570, "symmetry": "Ag", "area_percent_of_strongest": 73, "kinetic_energy_and_motion": "O 77%, Si 22%; bends SiO₄ groups"}, {"frequency_cm-1": 758, "symmetry": "Bg", "area_percent_of_strongest": 38, "kinetic_energy_and_motion": "O 87%; stretches Ti–O"}, {"frequency_cm-1": 865, "symmetry": "Bg", "area_percent_of_strongest": 43, "kinetic_energy_and_motion": "O 60%, Si 40%; stretches Si–O antisymmetrically"}, {"frequency_cm-1": 878, "symmetry": "Ag", "area_percent_of_strongest": 46, "kinetic_energy_and_motion": "O 74%, Si 26%; stretches Si–O"}, {"frequency_cm-1": 916, "symmetry": "Ag", "area_percent_of_strongest": 29, "kinetic_energy_and_motion": "O 85%; stretches Si–O"}, {"frequency_cm-1": 989, "symmetry": "Bg", "area_percent_of_strongest": 5, "kinetic_energy_and_motion": "O 71%, Si 28%; stretches Si–O antisymmetrically"}], "optical_modes_by_where_symmetry_allows_them": {"Raman": "9Ag + 12Bg", "infrared": "11Au + 13Bu"}, "mean_electronic_permittivity": 4.11}, "structure": {"cell": {"a": 6.574, "b": 8.697, "c": 7.038, "beta": 113.81}, "sites": [["Ca", "4e", 0, 0.3296, 0.25], ["Ti", "4a", 0, 0, 0], ["Si", "4e", 0, 0.681, 0.25], ["O", "4e", 0, 0.0702, 0.25], ["O", "8f", 0.1013, 0.2125, 0.6169], ["O", "8f", 0.1853, 0.4352, 0.9102]], "relaxed_in": "r²SCAN", "starting_structure": "a calculated one from the Materials Project"}, "ground_state": {"method": "r²SCAN", "program": "dft", "energy_above_hull_meV_per_atom": 0, "magnetic_order": "none"}, "notes_on_the_results": {"notes": ["The line at 570 cm⁻¹ is 73% as strong as the strongest, so the calculation's error could make them change places.", "In the vibration at 425 cm⁻¹, with the largest move of an atom taken as 0.1 Å, the first-order changes of length include −0.02 to +0.08 Å for Ti–O (1.86 to 2.02 Å long, and changing most at 2.02) and −0.07 to +0.09 Å for Ca–O (2.26 to 2.60 Å long, and changing most at 2.26).", "For the three strongest lines, the sites with at least 15% of the kinetic energy are: O2 (73%) and O1 (17%) in the Ag line at 425 cm⁻¹; O3 (33%), O2 (28%) and Si (22%) in the Ag line at 570 cm⁻¹; O3 (63%), O2 (19%) and Si (16%) in the Ag line at 318 cm⁻¹. An element's sites are numbered in the structure's order.", "A separate calculation of its harmonic spectrum, by frozen waves, found no imaginary mode at its own wavevectors."]}, "run_times": {"this_property": ["r²SCAN DFPT Γ-point phonons, permittivity and Born charges with their ground state (16 atoms, 48 k-points, further k-points of its own for the field's response): 27 s on 16 vCPUs (AMD EPYC).", "r²SCAN DFPT Γ-point phonons with their ground state (16 atoms, 245 k-points): 56 s on 16 vCPUs (AMD EPYC).", "r²SCAN DFPT Raman tensors and χ⁽²⁾ with their ground state (16 atoms, 3×3×3 k-mesh, 48-point k-mesh for the density and further k-points of its own for the field's response): 76 s on 16 vCPUs (Intel Xeon).", "Together these used 42 vCPU-minutes."]}}